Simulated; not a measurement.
{"material": "amorphous Tb₀.₈Si₀.₂O₁.₆ on GaN", "family": "amorphous insulators on GaN and silicon carbide", "design": {"channel": "GaN", "host": "Tb", "guest": "Si", "share": 0.2, "nitrogen": 0}, "what": "one periodic stack of amorphous Tb₀.₈Si₀.₂O₁.₆ and GaN(0001), with two interfaces", "formula": "Ga120Tb32H18N120O73Si8", "method": "Quenched from the melt with the learned potential PET-MAD, and partly relaxed in r²SCAN (our DFT code) with the channel's inner planes held. The barriers use this stack's line-up, HSE06 edges for the channel, and dielectric-dependent PBE0 edges for the vibrating glass. The channel is two mirrored halves, whose backs are capped with hydrogen and face each other across a gap.", "check_against_measurements": {"summary": "Barriers for holes were compared with 18 photoemission values from three groups, mostly of simple oxides on GaN. A change of insulator within one group's values was 0.63 eV off, against 1.03 eV for predicting no change, but among the metal oxides alone it was hardly better than predicting no change. Barriers for electrons failed the same check (1.6 eV off, no better than no change), and oxynitrides, the interface's own dipole and the other properties are unchecked.", "properties": {"barrier for holes": {"bar": "missed, with an error in a change of 0.63 eV, where 0.5 was allowed and predicting no change gives 1.03", "least_change_taken_as_resolved": "0.65 eV"}}, "failed": {"barrier for electrons": "an error in a change of 1.63 eV, against a bar of 0.50 and 1.60 for predicting no change"}}, "known_limit": "Against 12 measured cases on GaN and SiC, ten of this method's conduction edges were within about 0.8 eV, as often high as low. MgO's was about 3 eV too low, and that of an oxide of Al and Ti 1.5 eV too high. So a change in the barrier for electrons between insulators was no better than predicting none. Where our DFT code holds a lanthanide's 4f shell in the core, it uses pslibrary's PAW files with an added f projector. That projector was set by agreement with VASP, so a repeat in VASP isn't wholly independent.", "caveats": ["The learned potential treated Tb as Y. DFT has Tb with its 4f shell in the core, so the edges leave out any 4f levels.", "By our own rule, a cell is partly crystallised if its cations' strongest Bragg peak is over half a perfect crystal's. Glassy ones have 0.15 to 0.4 of it, and some lie between.", "The hybrid's gaps of these glasses can miss those of real films by about 2 eV either way. Silica's is 9.9 eV against a measured 8.9 (Afanas'ev and Stesmans, 2000), and MgO's barriers on GaN are 2.3 eV for holes and 0.1 for electrons, against a measured 1.2 and 2.8 (Supardan and colleagues, 2019)."], "quench_ps": 13.8, "partly_crystallised": false, "strongest_bragg_peak_of_the_cations": 0.273, "barriers_ev": {"electrons": 2.371, "holes": 0.515}, "r2scan_gap_at_one_k_point_ev": 2.179, "largest_force_left_ev_angstrom": 0.041, "structure_from_learned_potential": {"lattice_angstrom": [[9.567, 5.524, 0.0], [-9.567, 5.524, 0.0], [0.0, 0.0, 45.689]], "sites_fractional": [["Ga", 0.9997, 0.5077, 0.6096], ["Ga", 0.1697, 0.8395, 0.6149], ["Ga", 0.0002, 0.0084, 0.6155], ["Ga", 0.1615, 0.337, 0.6143], ["Ga", 0.3305, 0.6627, 0.6136], ["Ga", 0.3337, 0.1713, 0.6172], ["Ga", 0.4984, 0.5023, 0.6152], ["Ga", 0.665, 0.8343, 0.606], ["Ga", 0.499, 0.003, 0.6147], ["Ga", 0.6678, 0.3391, 0.6153], ["Ga", 0.8361, 0.6718, 0.6147], ["Ga", 0.8337, 0.177, 0.6123], ["N", 0.1709, 0.674, 0.5995], ["N", 0.3346, 0.0063, 0.6005], ["N", 0.1673, 0.1724, 0.6013], ["N", 0.3308, 0.4984, 0.5999], ["N", 0.497, 0.8335, 0.6], ["N", 0.4998, 0.3374, 0.6012], ["N", 0.667, 0.6682, 0.5999], ["N", 0.8313, 0.0052, 0.6003], ["N", 0.6645, 0.17, 0.6001], ["N", 0.8304, 0.5046, 0.599], ["N", 0.002, 0.8413, 0.6008], ["N", 0.0002, 0.3382, 0.5979], ["Ga", 0.1677, 0.6686, 0.5568], ["Ga", 0.333, 0.0013, 0.5579], ["Ga", 0.1678, 0.1677, 0.5581], ["Ga", 0.3329, 0.4991, 0.5573], ["Ga", 0.4977, 0.8336, 0.5564], ["Ga", 0.4995, 0.3331, 0.5582], ["Ga", 0.6667, 0.6643, 0.5566], ["Ga", 0.8355, 0.0025, 0.5564], ["Ga", 0.666, 0.1674, 0.5574], ["Ga", 0.8318, 0.4999, 0.5568], ["Ga", 0.0007, 0.8344, 0.5579], ["Ga", 0.0009, 0.3339, 0.5561], ["N", 0.0, 0.5, 0.5432], ["N", 0.1667, 0.8333, 0.5432], ["N", 0.0, 0.0, 0.5432], ["N", 0.1667, 0.3333, 0.5432], ["N", 0.3333, 0.6667, 0.5432], ["N", 0.3333, 0.1667, 0.5432], ["N", 0.5, 0.5, 0.5432], ["N", 0.6667, 0.8333, 0.5432], ["N", 0.5, 0.0, 0.5432], ["N", 0.6667, 0.3333, 0.5432], ["N", 0.8333, 0.6667, 0.5432], ["N", 0.8333, 0.1667, 0.5432], ["Ga", 0.0, 0.5, 0.5004], ["Ga", 0.1667, 0.8333, 0.5004], ["Ga", 0.0, 0.0, 0.5004], ["Ga", 0.1667, 0.3333, 0.5004], ["Ga", 0.3333, 0.6667, 0.5004], ["Ga", 0.3333, 0.1667, 0.5004], ["Ga", 0.5, 0.5, 0.5004], ["Ga", 0.6667, 0.8333, 0.5004], ["Ga", 0.5, 0.0, 0.5004], ["Ga", 0.6667, 0.3333, 0.5004], ["Ga", 0.8333, 0.6667, 0.5004], ["Ga", 0.8333, 0.1667, 0.5004], ["N", 0.1667, 0.6667, 0.4864], ["N", 0.3333, 1.0, 0.4864], ["N", 0.1667, 0.1667, 0.4864], ["N", 0.3333, 0.5, 0.4864], ["N", 0.5, 0.8333, 0.4864], ["N", 0.5, 0.3333, 0.4864], ["N", 0.6667, 0.6667, 0.4864], ["N", 0.8333, 1.0, 0.4864], ["N", 0.6667, 0.1667, 0.4864], ["N", 0.8333, 0.5, 0.4864], ["N", 0.0, 0.8333, 0.4864], ["N", 1.0, 0.3333, 0.4864], ["Ga", 0.1667, 0.6667, 0.4436], ["Ga", 0.3333, 1.0, 0.4436], ["Ga", 0.1667, 0.1667, 0.4436], ["Ga", 0.3333, 0.5, 0.4436], ["Ga", 0.5, 0.8333, 0.4436], ["Ga", 0.5, 0.3333, 0.4436], ["Ga", 0.6667, 0.6667, 0.4436], ["Ga", 0.8333, 1.0, 0.4436], ["Ga", 0.6667, 0.1667, 0.4436], ["Ga", 0.8333, 0.5, 0.4436], ["Ga", 0.0, 0.8333, 0.4436], ["Ga", 1.0, 0.3333, 0.4436], ["N", 0.0, 0.5, 0.4296], ["N", 0.1667, 0.8333, 0.4296], ["N", 0.0, 0.0, 0.4296], ["N", 0.1667, 0.3333, 0.4296], ["N", 0.3333, 0.6667, 0.4296], ["N", 0.3333, 0.1667, 0.4296], ["N", 0.5, 0.5, 0.4296], ["N", 0.6667, 0.8333, 0.4296], ["N", 0.5, 0.0, 0.4296], ["N", 0.6667, 0.3333, 0.4296], ["N", 0.8333, 0.6667, 0.4296], ["N", 0.8333, 0.1667, 0.4296], ["Ga", 0.0, 0.5, 0.3867], ["Ga", 0.1667, 0.8333, 0.3867], ["Ga", 0.0, 0.0, 0.3867], ["Ga", 0.1667, 0.3333, 0.3867], ["Ga", 0.3333, 0.6667, 0.3867], ["Ga", 0.3333, 0.1667, 0.3867], ["Ga", 0.5, 0.5, 0.3867], ["Ga", 0.6667, 0.8333, 0.3867], ["Ga", 0.5, 0.0, 0.3867], ["Ga", 0.6667, 0.3333, 0.3867], ["Ga", 0.8333, 0.6667, 0.3867], ["Ga", 0.8333, 0.1667, 0.3867], ["N", 0.1667, 0.6667, 0.3727], ["N", 0.3333, 1.0, 0.3727], ["N", 0.1667, 0.1667, 0.3727], ["N", 0.3333, 0.5, 0.3727], ["N", 0.5, 0.8333, 0.3727], ["N", 0.5, 0.3333, 0.3727], ["N", 0.6667, 0.6667, 0.3727], ["N", 0.8333, 1.0, 0.3727], ["N", 0.6667, 0.1667, 0.3727], ["N", 0.8333, 0.5, 0.3727], ["N", 0.0, 0.8333, 0.3727], ["N", 1.0, 0.3333, 0.3727], ["H", 0.3333, 1.0, 0.3504], ["H", 0.1667, 0.1667, 0.3504], ["H", 0.3333, 0.5, 0.3504], ["H", 0.5, 0.8333, 0.3504], ["H", 0.6667, 0.6667, 0.3504], ["H", 0.6667, 0.1667, 0.3504], ["H", 0.8333, 0.5, 0.3504], ["H", 0.0, 0.8333, 0.3504], ["H", 1.0, 0.3333, 0.3504], ["Ga", 0.0012, 0.4957, 0.9968], ["Ga", 0.1702, 0.8305, 0.9996], ["Ga", 0.9927, 0.9909, 0.9998], ["Ga", 0.1704, 0.3261, 0.9973], ["Ga", 0.3282, 0.6581, 0.0008], ["Ga", 0.3281, 0.1589, 0.0006], ["Ga", 0.5011, 0.499, 0.0009], ["Ga", 0.6619, 0.8276, 0.0023], ["Ga", 0.5009, 0.9989, 0.0002], ["Ga", 0.6662, 0.3299, 0.0027], ["Ga", 0.8346, 0.6632, 0.0042], ["Ga", 0.8327, 0.1588, 0.998], ["N", 0.163, 0.6606, 0.0142], ["N", 0.3336, 0.9975, 0.0145], ["N", 0.1611, 0.1593, 0.0132], ["N", 0.3318, 0.4916, 0.0137], ["N", 0.495, 0.8286, 0.0142], ["N", 0.4958, 0.3284, 0.0142], ["N", 0.6663, 0.6637, 0.0156], ["N", 0.8296, 0.9948, 0.0152], ["N", 0.6699, 0.1645, 0.0136], ["N", 0.8359, 0.4939, 0.0149], ["N", 0.003, 0.8309, 0.0141], ["N", 0.0024, 0.3279, 0.011], ["Ga", 0.1655, 0.6656, 0.0565], ["Ga", 0.3332, 0.9995, 0.0569], ["Ga", 0.1657, 0.1662, 0.0564], ["Ga", 0.3327, 0.4985, 0.0567], ["Ga", 0.4991, 0.8328, 0.0569], ["Ga", 0.4991, 0.3326, 0.057], ["Ga", 0.6664, 0.6666, 0.0579], ["Ga", 0.8333, 1.0, 0.0571], ["Ga", 0.6676, 0.1659, 0.0567], ["Ga", 0.8349, 0.4988, 0.0573], ["Ga", 0.0015, 0.8342, 0.057], ["Ga", 0.0005, 0.3329, 0.0552], ["N", 0.0, 0.5, 0.0709], ["N", 0.1667, 0.8333, 0.0709], ["N", 0.0, 0.0, 0.0709], ["N", 0.1667, 0.3333, 0.0709], ["N", 0.3333, 0.6667, 0.0709], ["N", 0.3333, 0.1667, 0.0709], ["N", 0.5, 0.5, 0.0709], ["N", 0.6667, 0.8333, 0.0709], ["N", 0.5, 0.0, 0.0709], ["N", 0.6667, 0.3333, 0.0709], ["N", 0.8333, 0.6667, 0.0709], ["N", 0.8333, 0.1667, 0.0709], ["Ga", 0.0, 0.5, 0.1137], ["Ga", 0.1667, 0.8333, 0.1137], ["Ga", 0.0, 0.0, 0.1137], ["Ga", 0.1667, 0.3333, 0.1137], ["Ga", 0.3333, 0.6667, 0.1137], ["Ga", 0.3333, 0.1667, 0.1137], ["Ga", 0.5, 0.5, 0.1137], ["Ga", 0.6667, 0.8333, 0.1137], ["Ga", 0.5, 0.0, 0.1137], ["Ga", 0.6667, 0.3333, 0.1137], ["Ga", 0.8333, 0.6667, 0.1137], ["Ga", 0.8333, 0.1667, 0.1137], ["N", 0.1667, 0.6667, 0.1277], ["N", 0.3333, 1.0, 0.1277], ["N", 0.1667, 0.1667, 0.1277], ["N", 0.3333, 0.5, 0.1277], ["N", 0.5, 0.8333, 0.1277], ["N", 0.5, 0.3333, 0.1277], ["N", 0.6667, 0.6667, 0.1277], ["N", 0.8333, 1.0, 0.1277], ["N", 0.6667, 0.1667, 0.1277], ["N", 0.8333, 0.5, 0.1277], ["N", 0.0, 0.8333, 0.1277], ["N", 1.0, 0.3333, 0.1277], ["Ga", 0.1667, 0.6667, 0.1705], ["Ga", 0.3333, 1.0, 0.1705], ["Ga", 0.1667, 0.1667, 0.1705], ["Ga", 0.3333, 0.5, 0.1705], ["Ga", 0.5, 0.8333, 0.1705], ["Ga", 0.5, 0.3333, 0.1705], ["Ga", 0.6667, 0.6667, 0.1705], ["Ga", 0.8333, 1.0, 0.1705], ["Ga", 0.6667, 0.1667, 0.1705], ["Ga", 0.8333, 0.5, 0.1705], ["Ga", 0.0, 0.8333, 0.1705], ["Ga", 1.0, 0.3333, 0.1705], ["N", 0.0, 0.5, 0.1845], ["N", 0.1667, 0.8333, 0.1845], ["N", 0.0, 0.0, 0.1845], ["N", 0.1667, 0.3333, 0.1845], ["N", 0.3333, 0.6667, 0.1845], ["N", 0.3333, 0.1667, 0.1845], ["N", 0.5, 0.5, 0.1845], ["N", 0.6667, 0.8333, 0.1845], ["N", 0.5, 0.0, 0.1845], ["N", 0.6667, 0.3333, 0.1845], ["N", 0.8333, 0.6667, 0.1845], ["N", 0.8333, 0.1667, 0.1845], ["Ga", 0.0, 0.5, 0.2274], ["Ga", 0.1667, 0.8333, 0.2274], ["Ga", 0.0, 0.0, 0.2274], ["Ga", 0.1667, 0.3333, 0.2274], ["Ga", 0.3333, 0.6667, 0.2274], ["Ga", 0.3333, 0.1667, 0.2274], ["Ga", 0.5, 0.5, 0.2274], ["Ga", 0.6667, 0.8333, 0.2274], ["Ga", 0.5, 0.0, 0.2274], ["Ga", 0.6667, 0.3333, 0.2274], ["Ga", 0.8333, 0.6667, 0.2274], ["Ga", 0.8333, 0.1667, 0.2274], ["N", 0.1667, 0.6667, 0.2414], ["N", 0.3333, 1.0, 0.2414], ["N", 0.1667, 0.1667, 0.2414], ["N", 0.3333, 0.5, 0.2414], ["N", 0.5, 0.8333, 0.2414], ["N", 0.5, 0.3333, 0.2414], ["N", 0.6667, 0.6667, 0.2414], ["N", 0.8333, 1.0, 0.2414], ["N", 0.6667, 0.1667, 0.2414], ["N", 0.8333, 0.5, 0.2414], ["N", 0.0, 0.8333, 0.2414], ["N", 1.0, 0.3333, 0.2414], ["H", 0.3333, 1.0, 0.2637], ["H", 0.1667, 0.1667, 0.2637], ["H", 0.3333, 0.5, 0.2637], ["H", 0.5, 0.8333, 0.2637], ["H", 0.6667, 0.6667, 0.2637], ["H", 0.6667, 0.1667, 0.2637], ["H", 0.8333, 0.5, 0.2637], ["H", 0.0, 0.8333, 0.2637], ["H", 1.0, 0.3333, 0.2637], ["O", 0.0099, 0.4971, 0.9563], ["Tb", 0.8099, 0.5751, 0.792], ["Tb", 0.6615, 0.6981, 0.7315], ["O", 0.1817, 0.8253, 0.9596], ["Tb", 0.4132, 0.8306, 0.808], ["O", 0.7081, 0.1317, 0.7094], ["Tb", 0.5072, 0.1688, 0.8107], ["O", 0.2323, 0.6725, 0.7186], ["O", 0.4992, 0.9918, 0.6545], ["O", 0.4174, 0.9685, 0.8988], ["O", 0.7836, 0.9213, 0.9141], ["O", 0.3267, 0.4695, 0.6997], ["O", 0.3079, 0.1474, 0.9597], ["Si", 0.4219, 0.5898, 0.6757], ["Tb", 0.9604, 0.9501, 0.8837], ["O", 0.5361, 0.7647, 0.8394], ["O", 0.1772, 0.8386, 0.6549], ["O", 0.4015, 0.6351, 0.9061], ["Si", 0.6759, 0.5001, 0.9508], ["O", 0.6189, 0.054, 0.8259], ["O", 0.0001, 0.7844, 0.8944], ["Tb", 0.9202, 0.2893, 0.7413], ["O", 0.8285, 0.8753, 0.7084], ["Si", 0.2506, 0.2188, 0.9358], ["O", 0.6693, 0.4937, 0.7179], ["O", 0.3374, 0.1791, 0.6574], ["O", 0.9977, 0.1678, 0.714], ["O", 0.4979, 0.5314, 0.6544], ["O", 0.1174, 0.403, 0.8801], ["Tb", 0.0039, 0.6831, 0.9335], ["O", 0.2448, 0.6851, 0.7781], ["O", 0.5327, 0.771, 0.7575], ["Tb", 0.8199, 0.069, 0.8151], ["O", 0.6704, 0.6508, 0.8145], ["O", 0.6624, 0.4046, 0.8233], ["O", 0.0045, 0.6906, 0.8154], ["O", 0.4791, 0.489, 0.7531], ["Tb", 0.5042, 0.1728, 0.9315], ["O", 0.8187, 0.8955, 0.842], ["Si", 0.8129, 0.9707, 0.9485], ["O", 0.3136, 0.9395, 0.825], ["O", 0.957, 0.3932, 0.6976], ["Si", 0.5365, 0.3901, 0.7382], ["O", 0.4299, 0.4156, 0.8543], ["O", 0.1368, 0.9059, 0.7636], ["O", 0.8613, 0.2148, 0.6523], ["O", 0.4978, 0.0129, 0.9604], ["O", 0.9916, 0.3165, 0.8246], ["O", 0.1286, 0.3457, 0.6555], ["Tb", 0.9752, 0.9661, 0.7462], ["O", 0.6723, 0.3416, 0.6553], ["Tb", 0.823, 0.0455, 0.6856], ["Tb", 0.3181, 0.5746, 0.7462], ["Tb", 0.0165, 0.865, 0.679], ["O", 0.9362, 0.493, 0.7681], ["Tb", 0.3499, 0.5682, 0.8599], ["O", 0.2031, 0.3185, 0.9545], ["O", 0.1511, 0.034, 0.713], ["O", 0.1354, 0.1254, 0.9111], ["O", 0.0024, 0.0467, 0.7918], ["O", 0.6943, 0.534, 0.9165], ["O", 0.321, 0.6362, 0.9614], ["O", 0.9953, 0.4973, 0.6494], ["Tb", 0.8344, 0.5159, 0.6833], ["O", 0.8344, 0.742, 0.7613], ["O", 0.9871, 0.0259, 0.6552], ["O", 0.1733, 0.6772, 0.9092], ["Tb", 0.5201, 0.1646, 0.6811], ["Tb", 0.325, 0.808, 0.682], ["Tb", 0.2142, 0.2352, 0.6896], ["Si", 0.6737, 0.7452, 0.842], ["Tb", 0.2892, 0.1983, 0.8694], ["O", 0.4591, 0.0155, 0.774], ["O", 0.4809, 0.1913, 0.8581], ["Tb", 0.1532, 0.2675, 0.7997], ["O", 0.095, 0.1902, 0.85], ["O", 0.823, 0.1164, 0.9583], ["Tb", 0.0863, 0.6962, 0.7462], ["O", 0.7884, 0.1, 0.7687], ["O", 0.9798, 0.6974, 0.7076], ["Tb", 0.6055, 0.6861, 0.9196], ["O", 0.6658, 0.8339, 0.9614], ["O", 0.8487, 0.6787, 0.6541], ["O", 0.3188, 0.2067, 0.8002], ["O", 0.8195, 0.6306, 0.9641], ["Tb", 0.619, 0.0955, 0.8733], ["O", 0.1433, 0.9815, 0.8574], ["O", 0.8542, 0.1605, 0.8676], ["Tb", 0.2058, 0.8238, 0.8704], ["Tb", 0.329, 0.0696, 0.7457], ["Tb", 0.171, 0.4883, 0.9285], ["Tb", 0.1134, 0.9256, 0.8108], ["Tb", 0.3605, 0.8192, 0.9362], ["O", 0.5232, 0.7313, 0.6944], ["Tb", 0.6264, 0.4212, 0.8711], ["O", 0.5706, 0.3255, 0.7669], ["O", 0.4229, 0.2636, 0.7173], ["O", 0.2452, 0.6775, 0.8425], ["Tb", 0.4816, 0.4477, 0.8051], ["O", 0.4109, 0.9868, 0.7135], ["O", 0.3077, 0.4884, 0.8109], ["Si", 0.0131, 0.2742, 0.8591], ["O", 0.6665, 0.2732, 0.8991], ["O", 0.3355, 0.6449, 0.654], ["O", 0.3921, 0.2907, 0.9143], ["O", 0.6523, 0.3499, 0.9616], ["Si", 0.9936, 0.364, 0.6651], ["O", 0.5453, 0.5213, 0.9606], ["O", 0.9481, 0.9624, 0.9605], ["Tb", 0.5856, 0.9817, 0.7438], ["O", 0.1255, 0.3763, 0.7627], ["O", 0.6621, 0.6669, 0.873], ["Tb", 0.0938, 0.5424, 0.8079]]}, "structure_after_r2scan": {"lattice_angstrom": [[9.567, 5.524, 0.0], [-9.567, 5.524, 0.0], [0.0, 0.0, 45.689]], "sites_fractional": [["Ga", 0.0017, 0.5084, 0.6096], ["Ga", 0.1714, 0.8399, 0.6147], ["Ga", 0.0022, 0.0096, 0.6154], ["Ga", 0.1636, 0.3376, 0.614], ["Ga", 0.3321, 0.6629, 0.6135], ["Ga", 0.3357, 0.1712, 0.6167], ["Ga", 0.4993, 0.502, 0.6153], ["Ga", 0.6664, 0.8351, 0.6066], ["Ga", 0.5009, 0.0039, 0.6145], ["Ga", 0.6697, 0.3404, 0.615], ["Ga", 0.8374, 0.6719, 0.6151], ["Ga", 0.8356, 0.1784, 0.6123], ["N", 0.1728, 0.6744, 0.5993], ["N", 0.3363, 0.0064, 0.6001], ["N", 0.1691, 0.1732, 0.601], ["N", 0.3327, 0.4991, 0.5997], ["N", 0.4982, 0.8338, 0.5999], ["N", 0.5015, 0.3382, 0.6009], ["N", 0.6681, 0.6686, 0.6002], ["N", 0.8327, 0.0062, 0.6004], ["N", 0.6666, 0.1711, 0.5999], ["N", 0.8329, 0.5059, 0.5989], ["N", 0.0031, 0.8418, 0.6008], ["N", 0.0023, 0.3393, 0.5978], ["Ga", 0.1681, 0.6687, 0.5569], ["Ga", 0.3334, 0.0014, 0.5579], ["Ga", 0.1681, 0.1679, 0.5581], ["Ga", 0.3331, 0.4992, 0.5573], ["Ga", 0.4978, 0.8336, 0.5566], ["Ga", 0.4997, 0.3332, 0.5583], ["Ga", 0.6669, 0.6644, 0.5569], ["Ga", 0.8355, 0.0025, 0.5567], ["Ga", 0.6661, 0.1676, 0.5575], ["Ga", 0.8321, 0.5002, 0.5569], ["Ga", 0.0008, 0.8345, 0.5581], ["Ga", 0.0011, 0.3341, 0.5561], ["N", 0.0, 0.5, 0.5432], ["N", 0.1667, 0.8333, 0.5432], ["N", 0.0, 0.0, 0.5432], ["N", 0.1667, 0.3333, 0.5432], ["N", 0.3333, 0.6667, 0.5432], ["N", 0.3333, 0.1667, 0.5432], ["N", 0.5, 0.5, 0.5432], ["N", 0.6667, 0.8333, 0.5432], ["N", 0.5, 0.0, 0.5432], ["N", 0.6667, 0.3333, 0.5432], ["N", 0.8333, 0.6667, 0.5432], ["N", 0.8333, 0.1667, 0.5432], ["Ga", 0.0, 0.5, 0.5004], ["Ga", 0.1667, 0.8333, 0.5004], ["Ga", 0.0, 0.0, 0.5004], ["Ga", 0.1667, 0.3333, 0.5004], ["Ga", 0.3333, 0.6667, 0.5004], ["Ga", 0.3333, 0.1667, 0.5004], ["Ga", 0.5, 0.5, 0.5004], ["Ga", 0.6667, 0.8333, 0.5004], ["Ga", 0.5, 0.0, 0.5004], ["Ga", 0.6667, 0.3333, 0.5004], ["Ga", 0.8333, 0.6667, 0.5004], ["Ga", 0.8333, 0.1667, 0.5004], ["N", 0.1667, 0.6667, 0.4864], ["N", 0.3333, 1.0, 0.4864], ["N", 0.1667, 0.1667, 0.4864], ["N", 0.3333, 0.5, 0.4864], ["N", 0.5, 0.8333, 0.4864], ["N", 0.5, 0.3333, 0.4864], ["N", 0.6667, 0.6667, 0.4864], ["N", 0.8333, 1.0, 0.4864], ["N", 0.6667, 0.1667, 0.4864], ["N", 0.8333, 0.5, 0.4864], ["N", 0.0, 0.8333, 0.4864], ["N", 1.0, 0.3333, 0.4864], ["Ga", 0.1667, 0.6667, 0.4436], ["Ga", 0.3333, 1.0, 0.4436], ["Ga", 0.1667, 0.1667, 0.4436], ["Ga", 0.3333, 0.5, 0.4436], ["Ga", 0.5, 0.8333, 0.4436], ["Ga", 0.5, 0.3333, 0.4436], ["Ga", 0.6667, 0.6667, 0.4436], ["Ga", 0.8333, 1.0, 0.4436], ["Ga", 0.6667, 0.1667, 0.4436], ["Ga", 0.8333, 0.5, 0.4436], ["Ga", 0.0, 0.8333, 0.4436], ["Ga", 1.0, 0.3333, 0.4436], ["N", 0.0, 0.5, 0.4296], ["N", 0.1667, 0.8333, 0.4296], ["N", 0.0, 0.0, 0.4296], ["N", 0.1667, 0.3333, 0.4296], ["N", 0.3333, 0.6667, 0.4296], ["N", 0.3333, 0.1667, 0.4296], ["N", 0.5, 0.5, 0.4296], ["N", 0.6667, 0.8333, 0.4296], ["N", 0.5, 0.0, 0.4296], ["N", 0.6667, 0.3333, 0.4296], ["N", 0.8333, 0.6667, 0.4296], ["N", 0.8333, 0.1667, 0.4296], ["Ga", 0.0, 0.5, 0.3867], ["Ga", 0.1667, 0.8333, 0.3867], ["Ga", 0.0, 0.0, 0.3867], ["Ga", 0.1667, 0.3333, 0.3867], ["Ga", 0.3333, 0.6667, 0.3867], ["Ga", 0.3333, 0.1667, 0.3867], ["Ga", 0.5, 0.5, 0.3867], ["Ga", 0.6667, 0.8333, 0.3867], ["Ga", 0.5, 0.0, 0.3867], ["Ga", 0.6667, 0.3333, 0.3867], ["Ga", 0.8333, 0.6667, 0.3867], ["Ga", 0.8333, 0.1667, 0.3867], ["N", 0.1667, 0.6667, 0.3727], ["N", 0.3333, 1.0, 0.3727], ["N", 0.1667, 0.1667, 0.3727], ["N", 0.3333, 0.5, 0.3727], ["N", 0.5, 0.8333, 0.3727], ["N", 0.5, 0.3333, 0.3727], ["N", 0.6667, 0.6667, 0.3727], ["N", 0.8333, 1.0, 0.3727], ["N", 0.6667, 0.1667, 0.3727], ["N", 0.8333, 0.5, 0.3727], ["N", 0.0, 0.8333, 0.3727], ["N", 1.0, 0.3333, 0.3727], ["H", 0.3333, 1.0, 0.3504], ["H", 0.1667, 0.1667, 0.3504], ["H", 0.3333, 0.5, 0.3504], ["H", 0.5, 0.8333, 0.3504], ["H", 0.6667, 0.6667, 0.3504], ["H", 0.6667, 0.1667, 0.3504], ["H", 0.8333, 0.5, 0.3504], ["H", 0.0, 0.8333, 0.3504], ["H", 1.0, 0.3333, 0.3504], ["Ga", 0.0001, 0.4962, 0.9975], ["Ga", 0.1716, 0.831, 0.9997], ["Ga", 0.993, 0.9911, 0.0001], ["Ga", 0.1707, 0.3264, 0.9977], ["Ga", 0.3267, 0.6566, 0.0011], ["Ga", 0.3274, 0.1589, 0.0005], ["Ga", 0.5011, 0.4991, 0.0009], ["Ga", 0.6619, 0.8283, 0.0023], ["Ga", 0.5007, 0.9993, 0.9999], ["Ga", 0.6657, 0.3298, 0.0025], ["Ga", 0.8337, 0.6633, 0.0042], ["Ga", 0.8337, 0.1603, 0.9985], ["N", 0.1625, 0.6607, 0.0146], ["N", 0.3344, 0.9986, 0.0146], ["N", 0.1609, 0.1593, 0.0135], ["N", 0.3324, 0.4915, 0.0141], ["N", 0.4944, 0.8284, 0.0141], ["N", 0.4955, 0.3283, 0.0142], ["N", 0.666, 0.6644, 0.0157], ["N", 0.8298, 0.9952, 0.0154], ["N", 0.67, 0.1649, 0.0137], ["N", 0.8347, 0.4941, 0.0151], ["N", 0.003, 0.8306, 0.0141], ["N", 0.0033, 0.329, 0.0115], ["Ga", 0.1655, 0.6657, 0.0566], ["Ga", 0.3334, 0.9997, 0.0568], ["Ga", 0.1657, 0.1662, 0.0564], ["Ga", 0.3328, 0.4984, 0.0567], ["Ga", 0.4988, 0.8329, 0.0568], ["Ga", 0.4989, 0.3326, 0.0569], ["Ga", 0.6662, 0.6666, 0.0578], ["Ga", 0.8333, 0.0, 0.0572], ["Ga", 0.6675, 0.166, 0.0566], ["Ga", 0.8346, 0.4988, 0.0573], ["Ga", 0.0016, 0.834, 0.0569], ["Ga", 0.0008, 0.3331, 0.0553], ["N", 0.0, 0.5, 0.0709], ["N", 0.1667, 0.8333, 0.0709], ["N", 0.0, 0.0, 0.0709], ["N", 0.1667, 0.3333, 0.0709], ["N", 0.3333, 0.6667, 0.0709], ["N", 0.3333, 0.1667, 0.0709], ["N", 0.5, 0.5, 0.0709], ["N", 0.6667, 0.8333, 0.0709], ["N", 0.5, 0.0, 0.0709], ["N", 0.6667, 0.3333, 0.0709], ["N", 0.8333, 0.6667, 0.0709], ["N", 0.8333, 0.1667, 0.0709], ["Ga", 0.0, 0.5, 0.1137], ["Ga", 0.1667, 0.8333, 0.1137], ["Ga", 0.0, 0.0, 0.1137], ["Ga", 0.1667, 0.3333, 0.1137], ["Ga", 0.3333, 0.6667, 0.1137], ["Ga", 0.3333, 0.1667, 0.1137], ["Ga", 0.5, 0.5, 0.1137], ["Ga", 0.6667, 0.8333, 0.1137], ["Ga", 0.5, 0.0, 0.1137], ["Ga", 0.6667, 0.3333, 0.1137], ["Ga", 0.8333, 0.6667, 0.1137], ["Ga", 0.8333, 0.1667, 0.1137], ["N", 0.1667, 0.6667, 0.1277], ["N", 0.3333, 1.0, 0.1277], ["N", 0.1667, 0.1667, 0.1277], ["N", 0.3333, 0.5, 0.1277], ["N", 0.5, 0.8333, 0.1277], ["N", 0.5, 0.3333, 0.1277], ["N", 0.6667, 0.6667, 0.1277], ["N", 0.8333, 1.0, 0.1277], ["N", 0.6667, 0.1667, 0.1277], ["N", 0.8333, 0.5, 0.1277], ["N", 0.0, 0.8333, 0.1277], ["N", 1.0, 0.3333, 0.1277], ["Ga", 0.1667, 0.6667, 0.1705], ["Ga", 0.3333, 1.0, 0.1705], ["Ga", 0.1667, 0.1667, 0.1705], ["Ga", 0.3333, 0.5, 0.1705], ["Ga", 0.5, 0.8333, 0.1705], ["Ga", 0.5, 0.3333, 0.1705], ["Ga", 0.6667, 0.6667, 0.1705], ["Ga", 0.8333, 1.0, 0.1705], ["Ga", 0.6667, 0.1667, 0.1705], ["Ga", 0.8333, 0.5, 0.1705], ["Ga", 0.0, 0.8333, 0.1705], ["Ga", 1.0, 0.3333, 0.1705], ["N", 0.0, 0.5, 0.1845], ["N", 0.1667, 0.8333, 0.1845], ["N", 0.0, 0.0, 0.1845], ["N", 0.1667, 0.3333, 0.1845], ["N", 0.3333, 0.6667, 0.1845], ["N", 0.3333, 0.1667, 0.1845], ["N", 0.5, 0.5, 0.1845], ["N", 0.6667, 0.8333, 0.1845], ["N", 0.5, 0.0, 0.1845], ["N", 0.6667, 0.3333, 0.1845], ["N", 0.8333, 0.6667, 0.1845], ["N", 0.8333, 0.1667, 0.1845], ["Ga", 0.0, 0.5, 0.2274], ["Ga", 0.1667, 0.8333, 0.2274], ["Ga", 0.0, 0.0, 0.2274], ["Ga", 0.1667, 0.3333, 0.2274], ["Ga", 0.3333, 0.6667, 0.2274], ["Ga", 0.3333, 0.1667, 0.2274], ["Ga", 0.5, 0.5, 0.2274], ["Ga", 0.6667, 0.8333, 0.2274], ["Ga", 0.5, 0.0, 0.2274], ["Ga", 0.6667, 0.3333, 0.2274], ["Ga", 0.8333, 0.6667, 0.2274], ["Ga", 0.8333, 0.1667, 0.2274], ["N", 0.1667, 0.6667, 0.2414], ["N", 0.3333, 1.0, 0.2414], ["N", 0.1667, 0.1667, 0.2414], ["N", 0.3333, 0.5, 0.2414], ["N", 0.5, 0.8333, 0.2414], ["N", 0.5, 0.3333, 0.2414], ["N", 0.6667, 0.6667, 0.2414], ["N", 0.8333, 1.0, 0.2414], ["N", 0.6667, 0.1667, 0.2414], ["N", 0.8333, 0.5, 0.2414], ["N", 0.0, 0.8333, 0.2414], ["N", 1.0, 0.3333, 0.2414], ["H", 0.3333, 1.0, 0.2637], ["H", 0.1667, 0.1667, 0.2637], ["H", 0.3333, 0.5, 0.2637], ["H", 0.5, 0.8333, 0.2637], ["H", 0.6667, 0.6667, 0.2637], ["H", 0.6667, 0.1667, 0.2637], ["H", 0.8333, 0.5, 0.2637], ["H", 0.0, 0.8333, 0.2637], ["H", 1.0, 0.3333, 0.2637], ["O", 0.0028, 0.4956, 0.9572], ["Tb", 0.8173, 0.5838, 0.7925], ["Tb", 0.668, 0.6966, 0.7308], ["O", 0.1876, 0.8259, 0.9601], ["Tb", 0.4175, 0.8351, 0.809], ["O", 0.7121, 0.1384, 0.709], ["Tb", 0.5064, 0.1701, 0.8105], ["O", 0.237, 0.6774, 0.7189], ["O", 0.5046, 0.9946, 0.6541], ["O", 0.4154, 0.9706, 0.899], ["O", 0.7867, 0.9293, 0.9146], ["O", 0.3273, 0.4723, 0.7], ["O", 0.3038, 0.1454, 0.96], ["Si", 0.4234, 0.5895, 0.6757], ["Tb", 0.9614, 0.9542, 0.8835], ["O", 0.5421, 0.7691, 0.8414], ["O", 0.1793, 0.839, 0.6544], ["O", 0.4158, 0.6563, 0.9072], ["Si", 0.6742, 0.4986, 0.9508], ["O", 0.6205, 0.0575, 0.8259], ["O", 0.0031, 0.7887, 0.8949], ["Tb", 0.9242, 0.2949, 0.7417], ["O", 0.8336, 0.8776, 0.708], ["Si", 0.2486, 0.2196, 0.9362], ["O", 0.6736, 0.4864, 0.7193], ["O", 0.3403, 0.1762, 0.6566], ["O", 0.0024, 0.1699, 0.7145], ["O", 0.4942, 0.5241, 0.6546], ["O", 0.1178, 0.4068, 0.8804], ["Tb", 0.0066, 0.6889, 0.9343], ["O", 0.2522, 0.6889, 0.7781], ["O", 0.5425, 0.7703, 0.7567], ["Tb", 0.8229, 0.0763, 0.815], ["O", 0.6779, 0.6596, 0.8153], ["O", 0.6601, 0.4082, 0.8214], ["O", 0.0108, 0.6972, 0.8156], ["O", 0.4857, 0.4867, 0.7541], ["Tb", 0.5007, 0.171, 0.931], ["O", 0.8257, 0.9056, 0.8413], ["Si", 0.816, 0.9752, 0.9488], ["O", 0.3179, 0.9476, 0.8254], ["O", 0.9649, 0.3956, 0.6973], ["Si", 0.5332, 0.3836, 0.7377], ["O", 0.4408, 0.4312, 0.8563], ["O", 0.1439, 0.9144, 0.7641], ["O", 0.8659, 0.219, 0.652], ["O", 0.5001, 0.0133, 0.9603], ["O", 0.9908, 0.3188, 0.8253], ["O", 0.1333, 0.3479, 0.655], ["Tb", 0.9818, 0.972, 0.7461], ["O", 0.6783, 0.3461, 0.6547], ["Tb", 0.8288, 0.0505, 0.6858], ["Tb", 0.3241, 0.5785, 0.7461], ["Tb", 0.0198, 0.8675, 0.679], ["O", 0.9409, 0.4977, 0.7684], ["Tb", 0.35, 0.576, 0.8619], ["O", 0.2009, 0.3175, 0.9554], ["O", 0.1559, 0.0351, 0.7125], ["O", 0.1332, 0.1296, 0.9114], ["O", 0.007, 0.0529, 0.7917], ["O", 0.6935, 0.5312, 0.9166], ["O", 0.3111, 0.6272, 0.962], ["O", 0.0014, 0.5013, 0.6493], ["Tb", 0.84, 0.516, 0.684], ["O", 0.8414, 0.7468, 0.7611], ["O", 0.9916, 0.0308, 0.6549], ["O", 0.1731, 0.6751, 0.9098], ["Tb", 0.5276, 0.169, 0.6809], ["Tb", 0.3276, 0.81, 0.6816], ["Tb", 0.2194, 0.2367, 0.6888], ["Si", 0.6824, 0.7541, 0.8428], ["Tb", 0.2942, 0.2067, 0.869], ["O", 0.4594, 0.0075, 0.7742], ["O", 0.4876, 0.1987, 0.8588], ["Tb", 0.1554, 0.2722, 0.8009], ["O", 0.0936, 0.1923, 0.8506], ["O", 0.8301, 0.1222, 0.9589], ["Tb", 0.0929, 0.7033, 0.7472], ["O", 0.7905, 0.1036, 0.7683], ["O", 0.9839, 0.7003, 0.708], ["Tb", 0.6165, 0.6932, 0.9197], ["O", 0.6673, 0.8391, 0.9616], ["O", 0.8496, 0.6778, 0.6545], ["O", 0.322, 0.2174, 0.8062], ["O", 0.817, 0.6304, 0.9642], ["Tb", 0.6192, 0.0958, 0.8735], ["O", 0.148, 0.9875, 0.8583], ["O", 0.8546, 0.1643, 0.8686], ["Tb", 0.2086, 0.8297, 0.8711], ["Tb", 0.3384, 0.0743, 0.745], ["Tb", 0.1581, 0.4819, 0.9297], ["Tb", 0.1152, 0.9329, 0.8116], ["Tb", 0.3677, 0.8151, 0.9357], ["O", 0.5276, 0.7311, 0.6938], ["Tb", 0.6353, 0.4263, 0.8709], ["O", 0.5445, 0.2904, 0.7638], ["O", 0.4195, 0.2682, 0.7149], ["O", 0.2483, 0.6853, 0.8428], ["Tb", 0.4836, 0.4582, 0.8069], ["O", 0.4174, 0.9894, 0.713], ["O", 0.3072, 0.4964, 0.8129], ["Si", 0.0127, 0.2768, 0.8598], ["O", 0.6706, 0.2755, 0.8996], ["O", 0.3385, 0.6456, 0.6538], ["O", 0.3903, 0.293, 0.9151], ["O", 0.6503, 0.3485, 0.9618], ["Si", 0.9994, 0.3674, 0.6647], ["O", 0.5449, 0.5217, 0.9608], ["O", 0.948, 0.9616, 0.9609], ["Tb", 0.5892, 0.981, 0.7434], ["O", 0.1303, 0.3834, 0.7636], ["O", 0.6857, 0.6832, 0.8738], ["Tb", 0.1003, 0.5455, 0.808]]}, "definitions": "The barrier for holes is the channel's valence edge less the insulator's, and that for electrons is the insulator's conduction edge less the channel's. By our own rule, the glass's valence edge passes over one filled level for every 20 anions, which in oxides usually puts it 0.2 to 0.7 eV under the highest, and with nitrogen can put it further. Its conduction edge passes over up to as many empty levels that are spread over fewer than ten atoms.", "run_times": ["r²SCAN and HSE06 on the channel's crystal in our DFT code (4 atoms): 11 s on 16 vCPUs (Intel Xeon).", "melt, quench and vibrations of the glass with PET-MAD, 6 runs (104 atoms): 1,886 to 2,023 s each on 4 vCPUs (AMD EPYC).", "r²SCAN relaxation of the glass in our DFT code, 6 runs (104 atoms): 145 to 637 s each on 16 vCPUs (AMD EPYC, Intel Xeon).", "levels of the glass in our DFT code, once with HSE06 and twice with dielectric-dependent PBE0, 6 runs (104 atoms): 287 to 531 s each on 16 vCPUs (Intel Xeon).", "melt and quench of the insulator on the channel with PET-MAD, 10 runs (281 atoms): 754 to 1,422 s each on 16 vCPUs (AMD EPYC, Intel Xeon).", "r²SCAN relaxation of the stack in our DFT code, 10 runs (371 atoms): 387 to 1,198 s each on 16 vCPUs (Intel Xeon)."]}